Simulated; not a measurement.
{"formula": "Pd7ZnSb2Te2", "space_group": "I4/mmm", "property": "orbital make-up of the electronic states", "method": {"name": "r²SCAN, with Löwdin's projections of the states", "program": "our DFT code", "known_error": "In our tests on 61 crystals, our DFT code and VASP agreed within 0.05 eV on a centre and 1 point on a share nine times in ten, but another choice of orbitals often changes a share by 10 to 60% of itself, and typically moves a centre by 0.1 eV, or by 0.3 for an early metal's d and 0.7 for a metal's p."}, "notes": ["Our DFT code projects the states on free atoms' orbitals, made orthogonal by Löwdin's method, and our own script averages over energy, so counts and shares are approximate.", "A shell's centre is the mean energy of the middle 80% of its filled states, over all its element's atoms, and its marks are the means around their 10% and 90% points. Its count includes its share of the bonds, so a formally empty shell has one too.", "In our tests against measurement (in arXiv:1505.05245 and arXiv:2007.11150), r²SCAN put the d states of Zn and Cd 1.6 to 3.2 eV too high.", "Energies are from the Fermi level, and states are counted down to −12 eV, or −17 for Zn 3d, Sb 5s, Sb 5p, Te 5s and Te 5p. A shell may have gaps between its marks, so its centre is a mean and needn't be a level. Weight in a distant band can pull a mark far out, and the centre too.", "Densities of states are of both spins, and are converged to about 5%, except beside narrow peaks and in dips. Those at the Fermi level are averaged over about 0.1 eV, so beside a steep edge they take in its tail.", "The rest of the states lies in shells that aren't named, such as most elements' outer s, or in no orbital, as between the atoms. Most metals' empty p shells aren't projected on, so their neighbours' counts and shares take in part of that weight.", "These states are calculated without spin–orbit coupling, which would split Sb 5p and Te 5p."], "values": {"filled_shells": {"Pd 4d": {"electrons_per_atom": 9.3, "centre_eV": -3.0, "lower_mark_eV": -4.9, "upper_mark_eV": -1.2}, "Zn 3d": {"electrons_per_atom": 10.0, "centre_eV": -6.89, "lower_mark_eV": -7.0, "upper_mark_eV": -6.3}, "Sb 5s": {"electrons_per_atom": 1.7, "centre_eV": -9.55, "lower_mark_eV": -10.5, "upper_mark_eV": -3.3}, "Sb 5p": {"electrons_per_atom": 3.2, "centre_eV": -3.28, "lower_mark_eV": -5.4, "upper_mark_eV": -0.6}, "Te 5s": {"electrons_per_atom": 1.8, "centre_eV": -11.58, "lower_mark_eV": -12.5, "upper_mark_eV": -6.3}, "Te 5p": {"electrons_per_atom": 4.1, "centre_eV": -3.37, "lower_mark_eV": -5.6, "upper_mark_eV": -0.6}}, "states_at_the_fermi_level_per_eV_per_atom": 0.37, "mean_states_per_eV_per_atom_in_ranges_from_the_fermi_level": {"−1.5 to 0 eV": 0.77, "−0.3 to 0 eV": 0.4, "0 to 0.3 eV": 0.35, "0 to 1.5 eV": 0.41}, "shares_at_the_fermi_level_percent": {"Pd 4d": 36, "Te 5p": 24, "Sb 5p": 20, "Sb 5s": 1, "Te 5s": 1, "the rest": 18}, "states_at_the_fermi_level_per_eV_per_atom_of_its_element": {"Pd 4d": 0.23, "Zn 3d": 0.012, "Sb 5s": 0.033, "Sb 5p": 0.43, "Te 5s": 0.031, "Te 5p": 0.52}}, "structure": {"cell": {"a": 3.966, "c": 30.572}, "sites": [["Pd", "2a", 0, 0, 0], ["Pd", "4e", 0, 0, 0.203], ["Pd", "8g", 0, 0.5, 0.0621], ["Zn", "2b", 0, 0, 0.5], ["Sb", "4e", 0, 0, 0.1176], ["Te", "4e", 0, 0, 0.2914]], "relaxed_in": "r²SCAN", "starting_structure": "a calculated one from the Alexandria database"}, "ground_state": {"method": "r²SCAN", "program": "our DFT code", "energy_above_hull_meV_per_atom": 95, "magnetic_order": "none"}, "notes_on_the_results": {"notes": ["Within 1.5 eV of the Fermi level the density of states, per eV and atom and averaged over about 0.1 eV, is highest (1.32) at the lower end of that range. Within 1.5 eV of the Fermi level it is lowest (0.33) at +0.20 eV."]}, "run_times": {"this_property": ["Our DFT code, r²SCAN single point with density of states (12 atoms, 9×9×9 k-mesh, 17×17×17 k-mesh for the density of states): 74 s on 16 vCPUs (Intel Xeon)."]}}